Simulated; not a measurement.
{"guest": "Ti", "face": "PtSi(011)", "about": "Ti in place of Si, from the face inwards. That bears on whether it gathers at the face of a growing film of PtSi, or is buried in it. The face was cut from the crystal with a = 5.66, b = 3.63, c = 5.97 Å, with Si outermost.", "method": "Plane-wave PAW DFT in VASP 6.6.1, with its usual datasets at 450 eV. rev-vdW-DF2 made the structures, from the proposals of the learned potential PET-MAD. RPBE, BEEF-vdW and r²SCAN+rVV10 are single points on those, with all lengths scaled to each one's own lattice. The face is an ideal one, in a small cell with no other defect, and energies are electronic unless they say otherwise. The slab is Pt32Si32, 11.3 Å thick with its lowest 20 atoms held, in a cell of 0.79 nm² by 24.9 Å. Its k-mesh is 3×3 for structures and 4×4 shifted for energies, which are extrapolated from a Gaussian smearing of 0.2 eV, and have a dipole correction. The slab's runs have no spin, and each state was tested for a magnet from one start in rev-vdW-DF2. As the clean slab relaxed, an atom moved by 0.34 Å from the ideal cut. Against rev-vdW-DF2's, lengths are +0.7% in RPBE, +0.5% in BEEF-vdW, -0.5% in r²SCAN+rVV10. The guest is counted from solid Ti, and the atom that it replaces from solid Si, which needn't be in equilibrium with this compound.", "search": "One Si atom was replaced in each of 4 of its planes. At each site, PET-MAD relaxed 32 starts up to 1.5 Å off the site, and DFT the lowest one or two that stayed within 2.4 Å of it and left the other atoms on theirs. Any structure in which whole planes of the film had slid was set aside, even if lower, since these values are for the unfaulted film. The guest may be lower between the atoms, on top of the face, or where a neighbour has filled the site, none of which is sought here, and nor is any barrier.", "known_errors": ["Our check against measurements, mostly quoted ones, had only lone atoms in pure metals, with no halogen and only two on a lattice site. It added the interstitials' zero-point energies. For the deepest H's energy against the enthalpy of solution in the bulk, in 14 cases (H), rev-vdW-DF2 was off by a mean 0.11 eV (24% of their mean size), and by 21% in the changes between them, which met our mark. The first figure is 42% in RPBE, 52% in BEEF-vdW and 23% in r²SCAN+rVV10. For the face's state against the deepest, beside the enthalpy of segregation, in 15 cases (C, S, Si and H), rev-vdW-DF2 was off by a mean 0.29 eV (23% of their mean size), and by 56% in the changes between them, which missed our mark. The first figure is 25% in RPBE, 25% in BEEF-vdW and 30% in r²SCAN+rVV10. Those on a lattice site were off by 0.70 eV (50%) and 0.75 eV (79%), against measurements that we had marked beforehand as weak.", "In random samples, the differences between a case's states and tops moved by a mean 0.01 eV (1% of their mean size) and at most 0.10 eV, in 174 cases, with two more k-points each way in rev-vdW-DF2. Lone atoms' formation energies then moved by a mean 0.01 eV (1% of their mean size) and at most 0.14 eV, in 171 cases. The Bader charges' grid wasn't tested.", "Our DFT code, a second code with its own datasets, differed on the energies between states and tops by a mean 0.02 eV (1% of their mean size) and at most 0.14 eV, in 122 cases, and in r²SCAN+rVV10 by a mean 0.02 eV (1% of their mean size) and at most 0.15 eV, in 122 cases. It didn't repeat the formation energies.", "On lattice sites, a larger slab moved those differences in rev-vdW-DF2 by a mean 0.11 eV (13% of their mean size) and at most 0.53 eV, in 18 cases, and the formation energies by a mean 0.09 eV (5% of their mean size) and at most 0.59 eV, in 20 cases.", "Between the atoms, a larger slab moved those differences in rev-vdW-DF2 by a mean 0.08 eV (4% of their mean size) and at most 0.37 eV, in 9 cases, and the formation energies by a mean 0.05 eV (4% of their mean size) and at most 0.20 eV, in 9 cases.", "With three times the starts, on the same potential, 1 of 119 states and 1 of 15 tops were new or over 0.05 eV lower."], "sites": [{"site_under_the_outermost_atoms_Å": 0.0, "the_guest_lies": "in the site", "formation_energy_eV": {"rev-vdW-DF2": 0.51, "RPBE": 0.52, "BEEF-vdW": 0.5, "r²SCAN+rVV10": 0.43, "range": "0.09 eV, 18% of their mean size", "signs": "agree"}, "energy_over_that_at_5.1_Å_eV": {"rev-vdW-DF2": 0.24, "RPBE": 0.25, "BEEF-vdW": 0.19, "r²SCAN+rVV10": 0.21, "range": "0.06 eV, 27% of their mean size", "signs": "agree"}, "in_rev-vdW-DF2": {"move_off_the_site_Å": 0.18, "height_over_the_clean_face's_outermost_atoms_Å": 0.14, "nearest_neighbours_Å": {"Pt": [2.56, 2.57, 2.61, 2.66], "Si": [2.79]}, "bader_charge_e": 1.3, "largest_move_of_a_film_atom_Å": 0.06, "it_and_its_neighbours_Å": "Ti 0.00 0.00 0.14; Pt 2.12 -0.62 -1.17; Pt -1.08 2.03 -1.00; Pt -0.13 -2.35 -0.98; Pt -2.25 -0.53 -1.17; Si 1.19 1.53 -1.87"}}, {"site_under_the_outermost_atoms_Å": 1.9, "the_guest_lies": "in the site", "formation_energy_eV": {"rev-vdW-DF2": 0.34, "RPBE": 0.36, "BEEF-vdW": 0.4, "r²SCAN+rVV10": 0.27, "range": "0.13 eV, 38% of their mean size", "signs": "agree"}, "energy_over_that_at_5.1_Å_eV": {"rev-vdW-DF2": 0.07, "RPBE": 0.09, "BEEF-vdW": 0.09, "r²SCAN+rVV10": 0.06, "range": "0.03 eV, of values near zero", "signs": "agree"}, "in_rev-vdW-DF2": {"move_off_the_site_Å": 0.23, "height_over_the_clean_face's_outermost_atoms_Å": -2.01, "nearest_neighbours_Å": {"Pt": [2.51, 2.56, 2.57, 2.6, 2.6, 2.73], "Si": [2.82, 2.94]}, "bader_charge_e": 1.45, "largest_move_of_a_film_atom_Å": 0.26, "it_and_its_neighbours_Å": "Ti 0.00 0.00 -2.01; Pt 0.90 -2.08 -0.93; Pt -2.26 0.59 -0.97; Pt -0.52 -0.84 -4.39; Pt 0.05 2.44 -1.13; Pt 2.22 0.65 -0.82; Pt 0.83 1.76 -3.93; Si -1.31 -1.47 0.00; Si -2.71 -0.39 -3.09"}}, {"site_under_the_outermost_atoms_Å": 3.1, "the_guest_lies": "in the site", "formation_energy_eV": {"rev-vdW-DF2": 0.01, "RPBE": -0.01, "BEEF-vdW": 0.02, "r²SCAN+rVV10": -0.08, "range": "0.10 eV, of values near zero", "signs": "too near zero to tell"}, "energy_over_that_at_5.1_Å_eV": {"rev-vdW-DF2": -0.26, "RPBE": -0.27, "BEEF-vdW": -0.29, "r²SCAN+rVV10": -0.3, "range": "0.04 eV, 14% of their mean size", "signs": "agree"}, "in_rev-vdW-DF2": {"move_off_the_site_Å": 0.28, "height_over_the_clean_face's_outermost_atoms_Å": -2.86, "nearest_neighbours_Å": {"Pt": [2.45, 2.56, 2.64, 2.65, 2.65, 2.66], "Si": [2.94, 2.97]}, "bader_charge_e": 1.5, "largest_move_of_a_film_atom_Å": 0.36, "it_and_its_neighbours_Å": "Ti 0.00 0.00 -2.86; Pt -0.76 -0.78 -0.66; Pt -2.17 0.49 -4.14; Pt 2.39 0.43 -3.91; Pt 1.58 1.01 -0.99; Pt 0.22 2.30 -4.15; Pt 1.04 -2.10 -4.10; Si -1.14 -1.58 -5.06; Si 0.28 -2.75 -1.79"}}, {"site_under_the_outermost_atoms_Å": 5.1, "the_guest_lies": "in the site", "formation_energy_eV": {"rev-vdW-DF2": 0.27, "RPBE": 0.27, "BEEF-vdW": 0.31, "r²SCAN+rVV10": 0.22, "range": "0.09 eV, 34% of their mean size", "signs": "agree"}, "in_rev-vdW-DF2": {"move_off_the_site_Å": 0.29, "height_over_the_clean_face's_outermost_atoms_Å": -5.08, "nearest_neighbours_Å": {"Pt": [2.5, 2.5, 2.58, 2.62, 2.66, 2.81], "Si": [2.86, 2.96]}, "bader_charge_e": 1.46, "largest_move_of_a_film_atom_Å": 0.4, "it_and_its_neighbours_Å": "Ti 0.00 0.00 -5.08; Pt 0.53 0.71 -7.41; Pt 2.07 -0.63 -3.82; Pt -1.11 2.02 -3.94; Pt -2.42 -0.50 -4.19; Pt -0.25 -2.39 -3.92; Pt -1.73 -1.12 -6.99; Si 1.12 1.58 -2.97; Si -0.38 2.73 -6.15"}}], "doubts": ["Some of these results are doubtful; see the notes after them."], "notes_on_the_results": {"doubts": ["The state at 0.0 Å is 0.02 eV lower with spin in rev-vdW-DF2, with a moment of 0.8 μB. Every method's energy includes that gain, and the structure wasn't relaxed with it."]}, "run_times": ["rev-vdW-DF2 single points on a crystal at several volumes in VASP, 3 runs (2 to 8 atoms): 395 to 790 s each on 16 vCPUs (AMD EPYC).", "RPBE single points on a crystal at several volumes in VASP, 3 runs (2 to 8 atoms): 23 to 208 s each on 16 vCPUs (AMD EPYC).", "BEEF-vdW single points on a crystal at several volumes in VASP, 3 runs (2 to 8 atoms): 395 to 862 s each on 16 vCPUs (AMD EPYC).", "r²SCAN+rVV10 single points on a crystal at several volumes in VASP, 3 runs (2 to 8 atoms): 160 to 845 s each on 16 vCPUs (AMD EPYC).", "a search with the learned potential PET-MAD, 5 runs (64 atoms): 51 to 93 s each on 16 vCPUs (AMD EPYC, Intel Xeon).", "rev-vdW-DF2 relaxation of a slab in VASP, with the learned potential PET-MAD choosing the steps, 7 runs (64 atoms): 576 to 1,722 s each on 16 vCPUs (AMD EPYC, Intel Xeon).", "rev-vdW-DF2 single point on a slab in VASP, with Bader's charges by critic2, 5 runs (64 atoms): 338 to 605 s each on 16 vCPUs (AMD EPYC, Intel Xeon).", "RPBE, BEEF-vdW and r²SCAN+rVV10 single points on a slab in VASP, 5 runs (64 atoms): 1,931 to 4,794 s each on 16 vCPUs (AMD EPYC, Intel Xeon).", "rev-vdW-DF2 test for spin in VASP, 5 runs (64 atoms): 1,245 to 8,248 s each on 16 vCPUs (AMD EPYC, Intel Xeon)."]}